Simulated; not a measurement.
{"formula": "TiV3C2As2", "space_group": "P3m1", "property": "optical response and colour of a metal", "method": {"name": "r²SCAN", "program": "dft", "known_error": "In our tests on 21 metals, its reflectance near 633 nm missed the measured one by 4 percentage points in the median, but by 19 to 28 in copper, TiN and AuAl₂, and in an earlier test by 38 in VN."}, "notes": ["The spectrum is that of independent particles, without local fields or spin–orbit coupling. The free electrons' damping isn't calculated, but taken as 0.1 eV. The transitions between bands are smeared by 0.1 eV, and their lifetimes, which would smooth peaks and dips, are left out.", "A reflectance is a flat surface's at normal incidence, and the colour is that of its mirror reflection in daylight. They and ε are means over polarisations. The film is free-standing and has that mean ε, and the sunlight is AM1.5G. The sphere is far smaller than the wavelength, and a value for a range is a mean over photon energy. The dip is the lowest clear local minimum from 390 to 750 nm, and its place is only rough.", "The lowest plasmon is taken as the first energy at which ε₁ rises through zero with an ε₂ under 2, or under 5 if that zero is sharp. The strongest peak of energy loss can lie far higher. Over 8 eV ε₁ often grazes zero, so the plasmon can be many eV wide, and another zero could have counted. Its energy hasn't been tested against measurement."], "values": {"unscreened_plasma_energy_of_free_electrons_eV": 3.18, "least_unscreened_plasma_energy_over_polarisations_eV": 3.08, "polarisation_of_plasmon_and_onset": "none, as they are those of the mean ε", "lowest_plasmon_eV": 22.04, "interband_onset_eV": null, "reflectance_percent": {"450 nm": 40, "550 nm": 54, "633 nm": 55, "650 nm": 56}, "permittivity_at_633_nm": {"ε1": -1.5, "ε2": 21}, "dip_in_reflectance": {"wavelength_nm": 420, "reflectance_percent": 39}, "interband_ε2": {"0.5 eV": 56, "0.75 eV": 45, "1 eV": 48, "1.25 eV": 41, "1.5 eV": 32, "2 eV": 20, "3 eV": 11, "5 eV": 14}, "plasmonic_quality_−ε1/ε2_at_633_nm": 0.07, "colour_CIELAB": {"L*": 78, "a*": -1, "b*": 12, "C*": 13}, "sunlight_absorbed_by_an_opaque_piece_percent": 43, "daylight_through_a_10_nm_film_percent": 27, "width_of_hyperbolic_range_eV": 0.0, "absorption_of_a_small_sphere_in_water_um2_per_um3": {"400 to 700 nm": 15, "700 to 1350 nm": 4.3}, "mean_interband_ε2_from_800_to_2500_nm": 44}, "structure": {"cell": {"a": 3.132, "c": 11.401}, "sites": [["Ti", "1a", 0, 0, 0], ["V", "1a", 0, 0, 0.3201], ["V", "1b", "1/3", "2/3", 0.5006], ["V", "1b", "1/3", "2/3", 0.8108], ["C", "1c", "2/3", "1/3", 0.4109], ["C", "1c", "2/3", "1/3", 0.9013], ["As", "1a", 0, 0, 0.6559], ["As", "1b", "1/3", "2/3", 0.1673]], "relaxed_in": "r²SCAN", "starting_structure": "a calculated one, made by putting other elements into a structure from the Materials Project or the Crystallography Open Database and relaxing it with the learned potential PET-OMat"}, "ground_state": {"method": "r²SCAN", "program": "dft", "energy_above_hull_meV_per_atom": 0, "magnetic_order": "none"}, "notes_on_the_results": {"notes": ["The free electrons' plasma energy is 3.18 eV (3.1 across c and 3.4 along c). The mean ε₁ first rises through zero at 0.43 eV, but with an ε₂ of 68 that is too damped to count as a plasmon. The lowest zero that is sharp, or has little loss, is the plasmon at 22.04 eV.", "Up to 8 eV, the mean ε₂ of the transitions between bands has a local peak of 18 at 3.7 eV. It is already over 1 at 0.3 eV, the lowest energy that is looked at, so no onset is given. A clear window, in which it stays under 1 just above the plasmon, is looked for only where the plasmon lies under 5 eV.", "At 633 nm, by axis, ε is 3.4 + 18i across c and −11 + 25i along c. Depending on the polarisation, it reflects 50% across c and 67% along c, a contrast of 17 points.", "Between 0.5 and 5 eV, a small sphere of it in water absorbs with its most prominent peak at 2.71 eV, where its cross-section for each volume is 20 μm² per μm³ and ε is −2.6 + 9.4i for the polarisation that absorbs most. By 5 eV that cross-section has risen further, to 38. The sphere's plasmon needs ε₁ near −3.5 and a small ε₂.", "From 1.60 eV to 2.89 eV, ε₁ is negative for one polarisation and positive for another, and that is the widest of several such stretches. But to count as hyperbolic it has to be larger in size than ε₂ in both, and no such range is 0.05 eV wide. Within that stretch it comes nearest at 2.60 eV, where ε is 4.9 + 11i across c and −4.3 + 10i along c."]}, "run_times": {"this_property": ["r²SCAN single point with independent-particle optics (8 atoms, 784 k-points, 52 empty bands): 20 min on 4 vCPUs (AMD EPYC)."]}}